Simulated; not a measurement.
{"formula": "RbK2AsCl6", "space_group": "R3", "property": "refractive index and optical absorption", "method": {"name": "r²SCAN+rVV10 by independent particles, moved to HSE06's gap, without excitons, local fields, phonons or spin–orbit coupling", "program": "dft", "known_error": "In our tests on 54 crystals with direct gaps over 1.2 eV, it missed the refractive index measured below the gap by 3% on average, while Abbe numbers were about a quarter too high, and absorption near the edge was often only half the measured."}, "notes": ["The onsets rest on HSE06's gap, which is too narrow in such halides, and leave out excitons, which lower a real edge and so take back part of that error. In our tests on five, that gap lay from 1.5 eV under the measured edge of absorption to 0.3 above it.", "Coordinates of k are in the reciprocal axes of the conventional cell.", "The remaining notes are on the crystal's structure and ground state.", "The gap of a halide in r²SCAN+rVV10 is typically 25 to 35% too narrow, by our tests."], "caution": "Some of these results are doubtful; see the notes after them.", "structure": {"cell": {"a": 7.599, "c": 18.85}, "sites": [["Rb", "3a", 0, 0, 0], ["K", "3a", 0, 0, 0.2107], ["K", "3a", 0, 0, 0.7251], ["As", "3a", 0, 0, 0.5111], ["Cl", "9b", 0.0177, 0.7496, 0.5901], ["Cl", "9b", 0.0739, 0.3662, 0.1045]], "relaxed_in": "r²SCAN+rVV10", "starting_structure": "a calculated one from the Alexandria database"}, "values": {"refractive_index_at_long_wavelengths": 1.78, "electronic_permittivity": 3.17, "refractive_index_at_589_nm": 1.84, "refractive_index_at_589_nm_by_polarisation": {"across c": 1.84, "along c": 1.83}, "birefringence_at_long_wavelengths": 0.011, "birefringence_at_589_nm": 0.011, "abbe_number": 19, "onset_of_direct_absorption_at_1_per_μm_eV": 4.59, "onset_above_band_gap_eV": 0.03, "onset_of_direct_absorption_at_10_per_μm_eV": 4.64, "direct_absorption_at_589_nm_per_μm": 0, "efficiency_of_an_ideal_solar_cell_0.5_μm_thick_by_direct_absorption_percent": 0.0}, "ground_state": {"method": "r²SCAN+rVV10", "program": "dft", "energy_above_hull_meV_per_atom": 69, "magnetic_order": "none"}, "notes_on_the_results": {"notes": ["Every transition is moved up by 0.65 eV, which makes the least direct gap 4.59 eV, as in HSE06. The band gap in HSE06 is 4.55 eV, and without phonons nothing is absorbed between the two.", "The transition across r²SCAN+rVV10's least direct gap, at the zone-boundary point k = (0.5, 0, 0.5), is allowed: its Kane energy 2|p|²/m is 1.51 eV, as a mean over polarisations (1.8 across c and 0.86 along c). Another strong transition lies only 0.13 eV higher, and isn't counted.", "Up to 12 eV, the mean ε₂, smoothed by 0.1 eV, has 5 peaks, of which the lowest in energy and the most prominent are 8.9 at 4.9 eV, 1.4 at 5.8 eV, 11 at 6.6 eV and 2.6 at 9.8 eV.", "Spin–orbit coupling, which is left out, narrows the band gap by 0.07 eV, and may move the onsets by as much."]}, "run_times": {"this_property": ["HSE06 single point with band energies (10 atoms, 16 k-points, bands at 2 k-points): 23 s on 16 vCPUs (Intel Xeon).", "r²SCAN+rVV10 single point with independent-particle optics (10 atoms, 4×4×4 k-mesh, 97 bands, k·p interpolation between the k-points): 46 s on 4 vCPUs (Intel Xeon).", "r²SCAN+rVV10 single point with independent-particle optics (10 atoms, 4×4×4 k-mesh, 1 k-point for the optics, 27 empty bands): 42 s on 4 vCPUs (Intel Xeon).", "Together these used 12 vCPU-minutes."]}}